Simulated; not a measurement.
{"defect": "interstitial O", "place": "2.0 Å from the electrode's outer plane at interface 2", "stack": "amorphous Al₂O₃ between TiN(001) electrodes", "series": ["Interstitial O, in a stack of amorphous Al₂O₃ between TiN(001) electrodes, by its depth", "Interstitial O at the interface, for amorphous Al₂O₃ between electrodes, by the electrode", "Interstitials at interface 2, in a stack of amorphous Al₂O₃ between TiN(001) electrodes, by the element"], "model": "The clean cell has 300 atoms and an area of 116 Å², with sides of 10.8 and 10.8 Å. It repeats the electrode and the oxide with no vacuum, so it's a shorted capacitor with two interfaces, whose outer planes of metal are 17.5 Å apart. The electrode is 5 atomic planes of rock-salt TiN(001). It has r²SCAN's lattice. The oxide has its exact formula, with no further oxygen for the electrode. So thin a glass lies partly in layers along the electrodes. In r²SCAN this glass's bands lie about 0.6 eV lower in its middle than near its faces, which a charged defect feels, and which the given edges average out. The learned potential PET-MAD melted the oxide and cooled it over 19 ps to its bulk's density, with springs that kept the electrode whole and the layers from mixing. r²SCAN took one of 3 such stacks, in which less space charge was frozen than in the lowest, tried 14 local disturbances on it (none of the last round lowered it by over 0.06 eV), and relaxed its atoms and period. It is one model, and a real interface has many structures. A barrier comes from a straight line through the oxide's inner potentials, extended towards the metal, though in a glass they can bend. ", "method": "Plane-wave PAW DFT, with waves that fade out about a cutoff of 510 eV and end at 561, a shifted 2×2×1 k-mesh and 0.2 eV of Gaussian smearing, extrapolated to none. The meta-GGA r²SCAN relaxed all the atoms. The screened hybrid HSE06, the meta-GGA LAK and the GGA PBEsol are single points on its structures. Each functional's last run had a search for lower electronic states, and a free spin unless a note says otherwise. A hybrid gives the oxide the widest gap of these, and is the least suited to the metal. The learned potential PET-MAD tried it in 14 voids of this region, and relaxed 30 more starts around the best. r²SCAN relaxed 3 of the resulting forms. Before r²SCAN's lowest form was chosen, another learned potential relaxed 64 distortions of the best so far, and r²SCAN relaxed 1 of the new forms that it gave. The lattice is the clean stack's. Every formation energy includes r²SCAN's step to a 4×4×1 mesh, which is +0.01 eV. The oxide's band edges are its bulk's in the same functional, lined up by the potential at its inner atoms. A glass's lie in the tails of its bands. The cell is neutral, so any charge on the defect comes from the electrodes, whose Fermi level sets it. Every value is for this cell's 8.6 × 10¹³ defects per cm², with no correction to a lone defect. Inside the oxide that density favours smaller charges, lowers a positive defect's levels and raises a negative one's. No value has vibrations or temperature.", "known_errors": "Against 10 measured barriers for electrons, in stacks with stoichiometric interfaces, HSE06 was 1.34 eV off on average (42% of their size), mostly too low. That failed our check, as it did no better between like cases than predicting no change. Against 8 measured barriers for electrons, in stacks with oxidised interfaces, HSE06 was 0.80 eV off on average (25% of their size), mostly too low. That failed our check, as it did no better between like cases than predicting no change. A defect's shift of the barrier had the measured sign in 9 of 9 cases in HSE06, as a median over sites, though 7 of those medians were under 0.1 eV. No formation energy or size of a shift was checked. Where this model's barriers differ from a real gate's, a defect inside the oxide can take another charge there, and its energy differs by about its charge times that. In r²SCAN, doubling the cell's area (at one k-point) lowered the formation energies of charged defects inside the oxide by 0.07 to 0.21 eV in HfO₂ (four cases, averaging 3.5% of their mean size) and by 0.4 to 0.5 eV in SiO₂ (three, 23%). It moved two in amorphous Al₂O₃ by −0.1 and +0.7 eV, the second of which had rebuilt the small cell's glass, and two at an interface by up to 0.06 eV. A harder search, from other random starts, agreed within 0.02 eV in 22 of 23 sampled cases, and lowered one O vacancy in a glass by 1.4 eV (23%). Both used only PET-MAD. Further starts from another learned potential lowered 5 of 50 cases by over 0.1 eV, by a median of 0.4 eV (19%) and up to 4.8, and the method says whether this case had those. No search annealed, so a lower form can still be missed, above all in a glass.", "notes": ["In r²SCAN the bonding also changed over 5 Å from the defect (Al174–O274), which is particular to this model, and the bands' shifts include that dipole."], "conventions": "A formation energy exchanges atoms with O₂ molecules. Edges and peaks count from the Fermi level, and the near atoms' places from the defect, with z rising through the oxide from interface 1 to 2. The barrier runs from the Fermi level to the oxide's conduction edge. The bands' shift fades towards a far electrode because the two are shorted. The barrier's shift follows that of the bands back to the nearer interface, and a positive one raises the electrode's effective work function. A peak is one in the density of Kohn–Sham states on the oxide's atoms near the defect, between −5 and +2.8 eV, and isn't a charge transition level. An orbital of both spins that lay wholly on those atoms would count as two states.", "formation_energy_eV": {"HSE06": -4.25, "LAK": -4.68, "r²SCAN": -4.4}, "shift_of_that_barrier_eV": {"HSE06": 0.07, "LAK": 0.09, "r²SCAN": 0.08, "PBEsol": 0.06}, "agreement_of_the_functionals": {"formation_energy": "the same sign in all, with a spread of 0.95 eV, or 22% of its mean size", "shift_of_the_barrier": "the same sign in all, with a spread of 0.03 eV, or 40% of its mean size"}, "relaxed_structure": {"r²SCAN": {"bonds_angstrom": {"O301": {"Al239": 1.81, "Ti6": 1.89, "Al261": 1.92}}, "broken_bonds_angstrom": {"N4–Al239": 3.08, "Al174–O274": 2.9, "Al239–O275": 2.84}, "largest_move_of_a_host_atom_angstrom": {"within 5 Å": 1.23, "beyond": 0.54}, "near_atoms_angstrom": {"O301": [0.0, 0.0, 0.0], "Al239": [-1.41, 0.87, -0.74], "Ti6": [0.23, 0.15, 1.87], "Al261": [0.54, -0.04, -1.84], "O191": [-0.13, 1.77, -1.59], "O186": [-1.52, -0.24, -2.1], "O205": [0.64, -1.89, -1.9], "O264": [-1.49, -2.33, 0.07], "N4": [-1.84, -0.21, 2.11], "N3": [0.63, -1.87, 2.13], "N16": [-0.19, 2.22, 2.05], "O136": [2.38, 0.34, -1.93], "N1": [2.26, 0.58, 2.05], "Al224": [-0.27, -3.09, -0.89], "O247": [-2.56, 1.99, -0.03], "O176": [2.85, -1.58, 0.06], "Al231": [0.61, 3.19, -0.9]}}}, "other_minima_without_the_electronic_search": {"r²SCAN": [{"eV_higher": 0.74, "bonded_to": "two Al and one Ti"}, {"eV_higher": 0.97, "bonded_to": "one Al and one Ti"}]}, "electrons": {"HSE06": {"those_edges_as_the_layer_of_defects_shifts_them_eV": {"valence": -4.54, "conduction": 0.9}, "peaks_that_it_adds_in_that_gap": [{"eV": -3.76, "state": "filled", "states_on_the_near_atoms": 1.5, "mostly_on": ["O301", "O191"]}], "bader_electrons_gained_by_the_electrode": -1.25, "bader_charges": {"O301": -1.51, "Al239": 2.56, "Ti6": 2.1, "Al261": 2.59}, "their_changes_from_the_clean_stack": {"Al239": 0.0, "Ti6": 0.18, "Al261": 0.01}, "spin_on_the_near_atoms_muB": 0.0, "shift_of_the_oxide's_bands_eV_by_distance_from_that_interface": {"5 Å": -0.05, "7 Å": 0.05, "9 Å": 0.03, "11 Å": 0.04, "14 Å": 0.02}}, "LAK": {"those_edges_as_the_layer_of_defects_shifts_them_eV": {"valence": -3.76, "conduction": 0.72}, "peaks_that_it_adds_in_that_gap": [{"eV": -3.05, "state": "filled", "states_on_the_near_atoms": 1.5, "mostly_on": ["O301", "O191"]}], "bader_electrons_gained_by_the_electrode": -1.26, "bader_charges": {"O301": -1.52, "Al239": 2.58, "Ti6": 2.11, "Al261": 2.6}, "their_changes_from_the_clean_stack": {"Al239": 0.0, "Ti6": 0.17, "Al261": 0.01}, "spin_on_the_near_atoms_muB": 0.0, "shift_of_the_oxide's_bands_eV_by_distance_from_that_interface": {"5 Å": -0.02, "7 Å": 0.07, "9 Å": 0.04, "11 Å": 0.05, "14 Å": 0.03}}, "r²SCAN": {"those_edges_as_the_layer_of_defects_shifts_them_eV": {"valence": -3.64, "conduction": 0.73}, "peaks_that_it_adds_in_that_gap": [{"eV": -2.94, "state": "filled", "states_on_the_near_atoms": 1.5, "mostly_on": ["O301", "O191"]}], "bader_electrons_gained_by_the_electrode": -1.23, "bader_charges": {"O301": -1.5, "Al239": 2.57, "Ti6": 2.04, "Al261": 2.6}, "their_changes_from_the_clean_stack": {"Al239": 0.0, "Ti6": 0.17, "Al261": 0.01}, "spin_on_the_near_atoms_muB": 0.0, "shift_of_the_oxide's_bands_eV_by_distance_from_that_interface": {"5 Å": -0.04, "7 Å": 0.06, "9 Å": 0.04, "11 Å": 0.05, "14 Å": 0.03}}, "PBEsol": {"those_edges_as_the_layer_of_defects_shifts_them_eV": {"valence": -3.21, "conduction": 0.4}, "peaks_that_it_adds_in_that_gap": [{"eV": -2.55, "state": "filled", "states_on_the_near_atoms": 1.4, "mostly_on": ["O301", "O191"]}], "bader_electrons_gained_by_the_electrode": -1.17, "bader_charges": {"O301": -1.45, "Al239": 2.51, "Ti6": 1.93, "Al261": 2.54}, "their_changes_from_the_clean_stack": {"Al239": 0.0, "Ti6": 0.17, "Al261": 0.01}, "spin_on_the_near_atoms_muB": 0.0, "shift_of_the_oxide's_bands_eV_by_distance_from_that_interface": {"5 Å": -0.04, "7 Å": 0.05, "9 Å": 0.03, "11 Å": 0.04, "14 Å": 0.03}}}, "run_times": ["survey of an interstitial's places with the learned potential PET-MAD (301 atoms): 239 s on 16 vCPUs (AMD EPYC).", "search of the defect's forms with the learned potential PET-MAD (301 atoms): 663 s on 16 vCPUs (AMD EPYC).", "relaxation with r²SCAN, 6 runs (300 to 301 atoms): 76 to 347 s each on 16 vCPUs (AMD EPYC, Intel Xeon).", "single point with r²SCAN, 4 runs (300 to 301 atoms): 398 to 1,463 s each on 16 vCPUs (AMD EPYC, Intel Xeon).", "relaxations with a learned potential, and not DFT (301 atoms): 16 s on one shared H100.", "single point with HSE06, 2 runs (300 to 301 atoms): 206 to 259 s each on one H200.", "single point with LAK, 2 runs (300 to 301 atoms): 715 to 904 s each on 16 vCPUs (AMD EPYC).", "single point with PBEsol, 2 runs (300 to 301 atoms): 400 to 518 s each on 16 vCPUs (AMD EPYC)."]}